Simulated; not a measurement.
{"formula": "Y5Fe2B6", "space_group": "R-3m", "property": "electric field gradients and quadrupole couplings", "method": {"name": "r²SCAN", "program": "dft", "known_error": "In our tests on 74 crystals, none a known magnet or with a U, 83 quadrupole couplings lay typically 10% from the measured ones, but small ones can be far off, and in four salts with nearly degenerate d orbitals Fe's Mössbauer splittings were mostly 1.6 to 3 times too large."}, "notes": ["The gradients are for atoms at rest. Vzz is the tensor's principal value of largest size. A coupling is the size of eQVzz/h, for the isotope's tabulated quadrupole moment Q (Stone, IAEA, INDC(NDS)-0833, 2021). A site's number counts its element's sites in the structure's order.", "The gradients are those of the magnetic state, whose order, uneven filling of the orbitals or slight distortion can give a site a gradient or an asymmetry that the structure's symmetry forbids. Where it makes a site's atoms differ, the largest is given. An NQR line leaves out the hyperfine field of that order, which would split it.", "The remaining notes are on the crystal's structure and ground state.", "r²SCAN puts the magnetic metals Cr, Fe and Co too low in energy beside many of their compounds, so one that has been made can seem unstable, most of all where that element is among its competing phases.", "r²SCAN can give a metal moments that are too large, or that the real one lacks, and can choose the wrong order."], "caution": "Some of these results are doubtful; see the notes after them.", "structure": {"cell": {"a": 5.406, "c": 23.92}, "sites": [["Y", "3a", 0, 0, 0], ["Y", "6c", 0, 0, 0.2488], ["Y", "6c", 0, 0, 0.4185], ["Fe", "6c", 0, 0, 0.1194], ["B", "18g", 0.332, 0, 0.5]], "relaxed_in": "r²SCAN", "starting_structure": "a guess, made by putting other elements into another crystal's structure, and relaxing or resizing it with learned potentials"}, "values": {"sites": {"Y1": {"Vzz_1e21_V_per_m2": -13.1, "asymmetry": 0.0}, "Y2": {"Vzz_1e21_V_per_m2": -7.4, "asymmetry": 0.0}, "Y3": {"Vzz_1e21_V_per_m2": -6.76, "asymmetry": 0.0}, "Fe": {"Vzz_1e21_V_per_m2": 0.94, "asymmetry": 0.0}, "B": {"Vzz_1e21_V_per_m2": 0.39, "asymmetry": 0.3, "Vzz_axis": "along c", "isotope": "11B", "quadrupole_coupling_size_MHz": 0.383, "highest_NQR_line_MHz": 0.194}}}, "ground_state": {"method": "r²SCAN", "program": "dft", "energy_above_hull_meV_per_atom": 2, "magnetic_order": "antiferromagnetic", "kind_of_order_is_decided_in_this_method": false}, "notes_on_the_results": {"notes": ["By Löwdin's projections, B's p orbital along the axis of Vzz holds 0.91 electrons, and the two across it 0.87 each on average. These counts move charge from anions to cations, so they compare only between sites with like neighbours, and to about 0.03 electron. In our tests an imbalance of under 0.2 electron followed the gradient poorly.", "At Y1, Y2, Y3 and Fe, a coarser mesh of k-points may change the gradient by up to a quarter, or by 0.04 × 10²¹ V/m² where it is small.", "The remaining notes are on the crystal's structure and ground state.", "The magnetic order is undecided, since the lowest states are too close to rank with confidence.", "Against the structure on which the magnetic orders were first compared, the lowest one's relaxation strains the crystal by up to 1.3%."]}, "run_times": {"this_property": ["r²SCAN single point with electric field gradients, 2 runs (26 atoms, spin-polarised): 34 s (128 k-points) and 78 s (338 k-points) on 16 vCPUs (AMD EPYC).", "r²SCAN single point (26 atoms, 392 k-points, spin-polarised): 95 s on 16 vCPUs (AMD EPYC).", "Together these used 55 vCPU-minutes."]}}